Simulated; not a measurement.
{"formula": "Ca3Ir4Si4", "space_group": "I-43m", "property": "shifts of the vibrations at Γ with pressure", "method": {"name": "harmonic modes at Γ, from force constants by perturbation theory in r²SCAN, in cells with 2% less and more volume, with the shape and atoms relaxed", "program": "The DFT code, with our own scripts for the modes and their slopes", "known_error": "In our only test on a metal, Sb, the slope was nearly twice the measured one, while in 14 insulators without moments, half of 62 measured slopes, all under 10 cm⁻¹ per GPa, were met within 0.4."}, "notes": ["A Grüneisen parameter is −d ln ν/d ln V, and a slope is that times the frequency over the bulk modulus, both at zero pressure and 0 K.", "In our tests, two codes' Grüneisen parameters differed by up to 0.15 for lines above 170 cm⁻¹, and mostly by up to 0.4 for those from 90 to 150, and none under 90 was compared. For a line near 90 cm⁻¹ that pressure softens fast, they were −5.9 and −4.4.", "In our tests on 20 non-magnetic metals in r²SCAN, 1.5 times the k-points along each axis changed the highest line's Grüneisen parameter by 3% or less in 18, and by 10 and 14% in the other two.", "The k-points can move a metal's low modes far: in our tests a denser mesh raised one by half in one metal, and made a large imaginary one real in another.", "The values leave out spin–orbit coupling."], "caution": "Some of these results are doubtful; see the notes after them.", "values": {"highest_mode_slope_cm-1_per_GPa": 7.1, "highest_mode_gruneisen_parameter": 2.19, "least_gruneisen_parameter_of_modes_from_50_cm-1": 1.0, "modes": [{"frequency_cm-1": 88, "symmetry": "T2", "allowed_in": "Raman and infrared", "gruneisen_parameter": 2.5, "slope_cm-1_per_GPa": 1.6, "kinetic_energy_and_motion": "Ca 89%"}, {"frequency_cm-1": 129, "symmetry": "T1", "allowed_in": "neither Raman nor infrared", "gruneisen_parameter": 1.2, "slope_cm-1_per_GPa": 1.1, "kinetic_energy_and_motion": "Ir 90%"}, {"frequency_cm-1": 130, "symmetry": "A1", "allowed_in": "Raman", "gruneisen_parameter": 2.0, "slope_cm-1_per_GPa": 1.8, "kinetic_energy_and_motion": "Ir 93%"}, {"frequency_cm-1": 131, "symmetry": "E", "allowed_in": "Raman", "gruneisen_parameter": 1.3, "slope_cm-1_per_GPa": 1.2, "kinetic_energy_and_motion": "Ir 95%"}, {"frequency_cm-1": 147, "symmetry": "T1", "allowed_in": "neither Raman nor infrared", "gruneisen_parameter": 1.0, "slope_cm-1_per_GPa": 1.0, "kinetic_energy_and_motion": "Ca 81%"}, {"frequency_cm-1": 167, "symmetry": "T2", "allowed_in": "Raman and infrared", "gruneisen_parameter": 2.1, "slope_cm-1_per_GPa": 2.4, "kinetic_energy_and_motion": "Ir 95%"}, {"frequency_cm-1": 204, "symmetry": "T2", "allowed_in": "Raman and infrared", "gruneisen_parameter": 1.62, "slope_cm-1_per_GPa": 2.3, "kinetic_energy_and_motion": "Ca 60%, Si 28%"}, {"frequency_cm-1": 274, "symmetry": "E", "allowed_in": "Raman", "gruneisen_parameter": 1.12, "slope_cm-1_per_GPa": 2.1, "kinetic_energy_and_motion": "Si 95%; stretches Ir–Si"}, {"frequency_cm-1": 295, "symmetry": "T1", "allowed_in": "neither Raman nor infrared", "gruneisen_parameter": 1.16, "slope_cm-1_per_GPa": 2.4, "kinetic_energy_and_motion": "Si 89%"}, {"frequency_cm-1": 324, "symmetry": "T2", "allowed_in": "Raman and infrared", "gruneisen_parameter": 1.33, "slope_cm-1_per_GPa": 3.0, "kinetic_energy_and_motion": "Si 64%, Ca 35%"}, {"frequency_cm-1": 464, "symmetry": "T2", "allowed_in": "Raman and infrared", "gruneisen_parameter": 2.15, "slope_cm-1_per_GPa": 6.9, "kinetic_energy_and_motion": "Si 96%; stretches Ir–Si"}, {"frequency_cm-1": 466, "symmetry": "A1", "allowed_in": "Raman", "gruneisen_parameter": 2.19, "slope_cm-1_per_GPa": 7.1, "kinetic_energy_and_motion": "Si 93%; stretches Ir–Si"}], "bulk_modulus_GPa": 144}, "structure": {"cell": {"a": 7.421}, "sites": [["Ca", "6b", 0, 0.5, 0.5], ["Ir", "8c", 0.139, 0.139, 0.139], ["Si", "8c", 0.3167, 0.3167, 0.3167]], "relaxed_in": "r²SCAN", "starting_structure": "a measured one from the Crystallography Open Database"}, "ground_state": {"method": "r²SCAN", "program": "dft", "energy_above_hull_meV_per_atom": 0, "magnetic_order": "none"}, "notes_on_the_results": {"notes": ["If it's really a metal, free electrons largely hide the infrared lines.", "A separate calculation of its harmonic spectrum, by frozen waves, found no imaginary mode at its own wavevectors."]}, "run_times": {"this_property": ["r²SCAN relaxation in a fixed cell, 3 runs (11 atoms, 8×8×8 k-mesh): from 6 s (2 steps) to 9 s (3 steps) on 16 vCPUs (AMD EPYC), summing to 22 s.", "r²SCAN DFPT Γ-point phonons with their ground state, 3 runs (11 atoms, 8×8×8 k-mesh): 3.4 to 3.9 min each on 16 vCPUs (AMD EPYC), summing to 11 min.", "Together these used 3.0 vCPU-hours."]}}